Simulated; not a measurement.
{"formula": "TlYO3", "space_group": "R-3", "property": "band gap", "method": {"name": "HSE06, without phonons or spin–orbit coupling, but for the values that name the coupling", "program": "dft", "known_error": "In our tests on 150 semiconductors to which it gave 1 to 4 eV, HSE06 missed the measured gap by 0.3 eV on average, and was up to about 1 eV too narrow in ionic ones."}, "notes": ["HSE06's band edges were sought on its k-mesh, at points where the ground state's bands lie at or near their edges, and where its own levels pointed to a narrower gap. So a place that symmetry doesn't fix is usually taken from those bands, and is only rough.", "The change that spin–orbit coupling makes to the gap is from HSE06 made self-consistent with it.", "Coordinates of k are in the reciprocal axes of the conventional cell."], "structure": {"cell": {"a": 5.795, "c": 14.94}, "sites": [["Tl", "6c", 0, 0, 0.1385], ["Y", "6c", 0, 0, 0.3579], ["O", "18f", 0.0002, 0.2942, 0.2511]], "relaxed_in": "r²SCAN", "starting_structure": "a calculated one from the Open Quantum Materials Database"}, "values": {"band_gap_eV": 2.92, "gap_type": "indirect", "valence_top_at": "near k = (0.53, −0.42, 0.1)", "conduction_bottom_at": "Γ", "least_direct_gap_eV": 3.19, "least_direct_gap_at": "near k = (0.03, 0.02, 0.1)", "band_gap_with_spin_orbit_eV": 2.92, "least_direct_gap_with_spin_orbit_eV": 3.19}, "ground_state": {"method": "r²SCAN", "program": "dft", "energy_above_hull_meV_per_atom": 52, "band_gap_eV": 2.03, "band_gap_with_spin_orbit_eV": 2.03, "magnetic_order": "none"}, "run_times": {"this_property": ["HSE06 single point with band energies, 2 runs (10 atoms, bands at 2 k-points): 7 s (3×3×3 k-mesh) and 14 s (4×4×4 k-mesh) on 16 vCPUs (Intel Xeon).", "HSE06+SOC single point with band energies (10 atoms, 3×3×3 k-mesh, bands at 2 k-points): 73 s on 16 vCPUs (Intel Xeon).", "Together these used 25 vCPU-minutes."]}}